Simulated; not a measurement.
{"formula": "Bi4Ti3O12", "space_group": "I4/mmm", "property": "large polarons", "method": {"name": "r²SCAN, by Fröhlich's model and Feynman's solution of it, from the band masses, the Born charges and the vibrations at Γ", "program": "dft", "known_error": "In our tests on six simple semiconductors and halides, the electrons' coupling lay within 20% of the value that follows from measurements in five (listed by Devreese, arXiv:cond-mat/0004497) and was half of it in CuCl (whose measured phonon we took from memory), and holes, edges of d or f bands and compounds of Pb, Bi or Po weren't tested."}, "notes": ["The values leave out spin–orbit coupling.", "The remaining notes are on the crystal's structure and ground state.", "The gap in r²SCAN is typically 20 to 30% too narrow, by our tests.", "With spin–orbit coupling a gap in r²SCAN is usually too narrow, so it needn't be nearer the real one than the gap without."], "caution": "Some of these results are doubtful; see the notes after them.", "structure": {"cell": {"a": 3.811, "c": 32.764}, "sites": [["Bi", "4e", 0, 0, 0.2886], ["Bi", "4e", 0, 0, 0.4332], ["Ti", "2a", 0, 0, 0], ["Ti", "4e", 0, 0, 0.128], ["O", "4c", 0, 0.5, 0], ["O", "4d", 0, 0.5, 0.25], ["O", "4e", 0, 0, 0.0598], ["O", "4e", 0, 0, 0.1822], ["O", "8g", 0, 0.5, 0.1156]], "relaxed_in": "r²SCAN", "starting_structure": "a calculated one from the Materials Project"}, "values": {"electron_frohlich_coupling": null, "electron_polaron_binding_meV": null, "electron_polaron_mass_m_e": null, "hole_frohlich_coupling": null, "hole_polaron_binding_meV": null, "hole_polaron_mass_m_e": null, "mean_longitudinal_polar_phonon_meV": null}, "ground_state": {"method": "r²SCAN", "program": "dft", "energy_above_hull_meV_per_atom": 58, "magnetic_order": "none"}, "notes_on_the_results": {"notes": ["A vibration at Γ is imaginary, at 173i cm⁻¹, so the crystal would distort. That vibration's kinetic energy is 72% O and 27% Bi. The model can't be solved with that vibration. ε∞, which doesn't depend on the vibrations, is 6.94.", "The remaining notes are on the crystal's structure and ground state.", "The crystal lies 58 meV per atom above another structure of this formula, one from the Materials Project in space group Pc."]}, "run_times": {"this_property": ["r²SCAN DFPT Γ-point phonons, permittivity and Born charges with their ground state (19 atoms, 81 k-points, 400-point k-mesh for the field's response in a reduced basis): 27 min on 16 vCPUs (Intel Xeon).", "r²SCAN single point with band energies (19 atoms, 49 k-points, bands at 49 k-points): 7 s on 16 vCPUs (AMD EPYC).", "r²SCAN single point with band energies (19 atoms, 49 k-points, bands at 42 k-points): 26 s on 4 vCPUs (Intel Xeon).", "Together these used 7.1 vCPU-hours."]}}